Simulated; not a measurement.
{"formula": "SnSb4Te7", "space_group": "P-3m1", "property": "Bader charges", "method": {"name": "r²SCAN+rVV10, with Bader's analysis of the density", "program": "our DFT code", "known_error": "In our tests on over 100 crystals, our DFT code's and VASP's mean charges of an element differed by 0.01 e in the median, and by about 0.3 e at most, in perchlorates, where our DFT code's match a calculation with all the electrons."}, "notes": ["Sites are numbered by element in the order of the structure's list, and are given only where an element's atoms differ by 0.05 e or more.", "A Bader charge is not an oxidation state: in a salt it's usually smaller, and in an alloy it also counts how the atoms share the space.", "Our own script averages the atoms' charges, and gives any maximum of the density on a bond between two like atoms of a non-metal or metalloid to those atoms.", "The values leave out spin–orbit coupling.", "The remaining notes are on the crystal's structure and ground state.", "The ground state's two gaps alone don't show whether spin–orbit coupling has inverted the bands.", "Without spin–orbit coupling, a narrow gap in r²SCAN+rVV10 of a compound of Sb, Te, Hg or Tl can be too wide as well as too narrow.", "With spin–orbit coupling a gap in r²SCAN+rVV10 is usually too narrow, unless the bands are inverted, so it needn't be nearer the real one than the gap without."], "caution": "The crystal's structure or ground state is in some doubt; see the notes after the results.", "structure": {"cell": {"a": 4.316, "c": 24.254}, "sites": [["Sn", "1a", 0, 0, 0], ["Sb", "2d", "1/3", "2/3", 0.1598], ["Sb", "2d", "1/3", "2/3", 0.4191], ["Te", "1b", 0, 0, 0.5], ["Te", "2c", 0, 0, 0.2286], ["Te", "2d", "1/3", "2/3", 0.6505], ["Te", "2d", "1/3", "2/3", 0.9221]], "relaxed_in": "r²SCAN+rVV10", "starting_structure": "a calculated one from the Alexandria database"}, "values": {"mean_charges_e": {"Sn": 0.68, "Sb": 0.6, "Te": -0.44}, "charges_of_unlike_sites_e": {"Te1": -0.5, "Te2": -0.35, "Te3": -0.35, "Te4": -0.59}, "mean_basin_volumes_Å3": {"Sn": 25.0, "Sb": 26.0, "Te": 37.5}}, "ground_state": {"method": "r²SCAN+rVV10", "program": "our DFT code", "energy_above_hull_meV_per_atom": 0, "magnetic_order": "none"}, "notes_on_the_results": {"notes": ["The remaining notes are on the crystal's structure and ground state.", "Learned potentials relaxed some other structures of this formula and put them higher, and DFT didn't calculate them, so one may still be lower."]}, "run_times": {"this_property": ["Our DFT code, r²SCAN+rVV10 single point with Bader charges (12 atoms, 144 k-points): 35 s on 4 vCPUs (AMD EPYC)."]}}